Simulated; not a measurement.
{"material": "amorphous Si₈₈C₇H₅ at 2.243 g/cm³", "nominal_atomic_percent": {"C": 7.0, "H": 5.0, "Si": 88.0}, "how_its_cells_were_made": "Learned potentials (NEPs) cooled 6 melts of about 105 atoms (starting temperature 2200 to 2500 K) at 4.9 to 330 K/ps, at the stated density. Of several coolings of each, the amorphous one of lowest energy was annealed by the learned potential PET-MAD. The amorphous ones were 5 from NEP89 and 1 from the NEP fitted to PBEsol. VASP, in r²SCAN+rVV10 without spin, then relaxed each glass's atoms at 0 K. Springs hindered gas molecules from forming while it was hot. The density is an input. So fast a quench leaves far more dangling bonds than a real film has, and the composition may really crystallise or unmix.", "cells": 6, "density": {"method": "It's an input.", "g_per_cm3": 2.24}, "pressure": {"method": "The static pressure at that density, in r²SCAN+rVV10 by our DFT code.", "known_error": "It was within 1.5 GPa of VASP's in 19 films. It depends on the quench, and isn't a prediction of a deposited film's stress.", "gpa": -1.0}, "thermal_conductivity": {"method": "Calculated by the harmonic theory of Allen and Feldman, in r²SCAN+rVV10 without spin, by our plane-wave PAW DFT code. That relaxed each cell's atoms again at its volume, to 0.003 eV/Å, and found its force constants by perturbation theory, at 500 eV and the k-point (¼, ¼, ¼). They were interpolated to 4×4×4 wavevectors. The long-ranged forces of the Born charges are left out in every cell, where the filled and empty levels at that k-point, which may be a defect's, lie within 0.5 eV, and the levels there are smeared by 0.05 eV. A mode's diffusivity sums its couplings to the others by the heat flux, and we gave that sum's delta function a Gaussian's standard deviation of 1.1 meV, which is four spacings of the lower half of the modes. The modes have Bose–Einstein statistics, and the structure is frozen at every temperature. Anharmonicity, the long free paths of sound waves, any electrons' heat and a film's interfaces are left out.", "known_error": "It failed its check, and can read far too low. For 17 films of silicon nitride, silicon and carbon at room temperature, it gave a median 0.7 of the measured value, and 0.4 to 1.0 for eight in ten. It told them apart no better than one constant does. Hydrogenated silicon came out at a third of the measured value, and a bulk diamond-like carbon at under a tenth. Three carbon films read 0.8 to 1.5 at room temperature, and 0.4 to 0.9 at 100 K.", "numerical_tests": "In tests on ten networks' cells, more k-points moved the value at 300 K by 1% or less, and the Born charges' forces by up to 3%. Twice the atoms raised silicon's by 11%. VASP's force constants, with our own sum, agreed within about 1% in one cell.", "cautions": ["Some of these results are doubtful; see the notes after them."], "at_300_k_w_per_m_k": 0.724, "its_standard_error_over_the_cells": 0.005, "by_cell_at_300_k_w_per_m_k": {"1": 0.731, "2": 0.74, "3": 0.719, "4": 0.702, "5": 0.73, "6": 0.725}, "thermal_diffusivity_at_300_k_mm2_per_s": 0.433, "by_temperature_w_per_m_k": {"100 K": 0.433, "150 K": 0.571, "200 K": 0.649, "250 K": 0.696, "300 K": 0.724, "400 K": 0.756, "500 K": 0.772, "600 K": 0.781}, "notes_on_the_results": {"cautions": ["In cells 2, 5 and 6, halving or doubling the Gaussian changes the value at 300 K by 11%.", "In every cell, halving or doubling the Gaussian changes the value at 100 K by 12 to 18%."]}}, "minimum_thermal_conductivity": {"method": "Cahill and Pohl's formula, for comparison, with the speeds of sound from Voigt's averages of VASP's r²SCAN+rVV10 elastic constants. For those a learned potential proposed how the ions follow a strain.", "known_error": "For 17 films, the value at 300 K was a median 0.75 of the measured one, and 0.55 to 1.5 for eight in ten. It told them apart no better than one constant does.", "longitudinal_and_transverse_speeds_km_per_s": [7.66, 4.49], "at_300_k_w_per_m_k": 1.1, "at_high_temperature_w_per_m_k": 1.3}, "thermodynamics": {"method": "Our harmonic sums over the same r²SCAN+rVV10 modes of our DFT code, at constant volume.", "known_error": "They weren't checked against measurements. They leave out anharmonicity, expansion, the glass transition and the configurational entropy.", "heat_capacity_j_per_g_k": {"100 K": 0.294, "150 K": 0.465, "200 K": 0.593, "250 K": 0.683, "300 K": 0.746, "400 K": 0.823, "500 K": 0.867, "600 K": 0.893}, "vibrational_entropy_at_300_k_j_per_k_and_mole_of_atoms": 19.0, "zero_point_energy_mev_per_atom": 71.9}, "vibrations": {"method": "Our sums over the same harmonic r²SCAN+rVV10 modes and Allen–Feldman diffusivities of our DFT code, with the cells pooled. A participation ratio is 1 where all atoms share a mode's energy equally.", "known_error": "They weren't checked against measurements. In four cells of various glasses, VASP's wavenumbers agreed within about 5 cm⁻¹ (root mean square). So small a cell describes the lowest band poorly, and overstates a localised mode's participation ratio.", "columns": ["per cent of the modes", "their mean diffusivity in mm²/s", "per cent of the conductivity at 300 K", "their mean participation ratio at Γ"], "by_wavenumber_per_cm": {"0 to 200": [29.2, 0.715, 60.9, 0.51], "200 to 400": [29.5, 0.43, 32.6, 0.43], "400 to 600": [31.8, 0.096, 6.4, 0.27], "600 to 800": [5.2, 0.007, 0.0, 0.03], "800 to 1000": [1.7, 0.003, 0.0, 0.02], "1000 to 1200": [0.3, 0.0, 0.0, 0.02], "1200 to 1400": [0.4, 0.0, 0.0, 0.02], "1400 to 1600": [0.2, 0.0, 0.0, 0.02], "1600 to 1800": [0.1, 0.0, 0.0, 0.01], "1800 to 2000": [0.1, 0.0, 0.0, 0.01], "2000 to 2200": [0.9, 0.001, 0.0, 0.01], "2800 to 3000": [0.3, 0.0, 0.0, 0.01], "3000 to 3200": [0.4, 0.0, 0.0, 0.01]}}, "run_times": ["r²SCAN+rVV10 relaxation, perturbation theory and Allen–Feldman sums in our DFT code, 6 runs (103 to 106 atoms): 1,160 to 1,975 s each on 16 vCPUs (AMD EPYC)."]}